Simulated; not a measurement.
{"formula": "MnPt", "space_group": "P4/mmm", "property": "relaxed structure and formation energy", "method": {"name": "r²SCAN", "program": "our DFT code", "known_error": "On magnetic metals in our tests, it missed measured formation enthalpies by 0.08 eV per atom and volumes by 2% on average."}, "notes": ["A learned potential took the relaxation's first steps, and DFT finished it. No distortion of lower symmetry was looked for, except any that an order of spins or orbitals brings, so the crystal may be unstable against one.", "The values with spin–orbit coupling rest on a further run, with no atom moved and the spins started along c. All the others leave it out. In our tests on six compounds, our DFT code and VASP differed by 0.01 eV per atom on average in the coupling's effect on the formation energy.", "The hull is built from a list of measured and predicted phases of these elements, in the same method. Most of those were relaxed by a learned potential and then loosely by DFT, which in a few left the potential's cell as it was.", "In our tests the cohesive energies of 22 transition metals missed by 0.4 eV per atom on average, and a compound carries its elements' errors in proportion.", "The states at the Fermi level are averaged over about 0.1 eV.", "The formation energy is relative to antiferromagnetic δ-Mn (lower in r²SCAN than its usual form) and fcc Pt.", "Our list of phases has no other structure of this formula, so none was compared.", "r²SCAN can give a metal moments that are too large, or that the real one lacks, and can choose the wrong order.", "r²SCAN's large moments on Mn made several metals' volumes over 5% too large in our tests."], "values": {"formation_energy_eV_per_atom": -0.76, "energy_above_hull_meV_per_atom": 0, "cohesive_energy_eV_per_atom": 5.21, "band_gap_eV": 0.0, "states_at_fermi_level_per_eV_per_atom": 0.09, "unenhanced_sommerfeld_coefficient_mJ_per_K2_per_mol_of_atoms": 0.21, "density_g_per_cm3": 14.13, "volume_Å3_per_atom": 14.69, "magnetic_order": "antiferromagnetic", "kind_of_order_is_decided_in_this_method": true, "net_moment_μB_per_formula_unit": 0.0, "formation_energy_with_spin_orbit_eV_per_atom": -0.739, "band_gap_with_spin_orbit_eV": 0.0, "states_at_fermi_level_with_spin_orbit_per_eV_per_atom": 0.09, "dimensions_of_bonding": 3, "is_polar": false, "nearest_neighbours_Å": {"Mn–Pt": 2.71}, "neighbours": {"Mn": "8 Pt at 2.71 Å and 4 Mn at 2.83 Å [cuboctahedron]", "Pt": "8 Mn at 2.71 Å and 4 Pt at 2.83 Å [cuboctahedron]"}, "lowest_mixture_of_other_formulas": [{"formula": "Mn3Pt5", "space_group": "Cmmm", "share_of_atoms": 0.667, "formation_energy_eV_per_atom": -0.642, "structure_is_by_analogy": true}, {"formula": "Mn3Pt", "space_group": "P-4m2", "share_of_atoms": 0.333, "formation_energy_eV_per_atom": -0.468, "structure_is_from": "the Materials Project"}], "energy_above_that_mixture_meV_per_atom": -176}, "measured": ["Measured at an unlisted temperature: a = 2.830 Å and c = 3.660 Å (Philosophical Magazine, Serie 8 10, 291, 1964; COD 1523307). The relaxed volume is 0.3% larger.", "The measured magnetic order is antiferromagnetic, with collinear moments (quoted by Meng et al., arXiv:2604.06619, 2026).", "The measured ordered moment of its Mn atoms is 4.3 μB, at room temperature (quoted by Kang et al., arXiv:2112.13954, 2021).", "The measured Néel temperature is 975 K (quoted by Kang et al., arXiv:2112.13954, 2021).", "The measured direction of the moments is along c, by neutron diffraction, on a powder (quoted by Kang et al., arXiv:2112.13954, 2021).", "The measured resistivity is 21 μΩ cm, at 300 K (quoted by Kang et al., arXiv:2112.13954, 2021).", "A real order can be non-collinear, or repeat over a longer distance than any of the few arrangements that are calculated.", "An ordered moment that is measured by neutrons includes the orbital part, and in an antiferromagnet is lowered by zero-point fluctuations of the spins, while a calculated one is the spin within a sphere.", "Measured: band gap 0 eV (metallic, no gap).", "Measured: volume 14.66 Å³/atom (diffraction).", "Measured: volume 13.79 Å³/atom (diffraction)."], "structure": {"cell": {"a": 2.834, "c": 3.659}, "sites": [["Mn", "1a", 0, 0, 0], ["Pt", "1d", 0.5, 0.5, 0.5]], "relaxed_in": "r²SCAN", "before_relaxation": {"source": "a measured one from the Crystallography Open Database", "space_group": "P4/mmm", "cell": {"a": 2.83, "c": 3.66}, "sites": [["Mn", "1a", 0, 0, 0], ["Pt", "1d", 0.5, 0.5, 0.5]]}}, "notes_on_the_results": {"notes": ["Its electrons could fill whole bands, but these overlap the next by at least 1.93 eV."]}, "run_times": {"relaxation_and_ground_state": ["Our DFT code, r²SCAN single point, 19 runs (spin-polarised): from 4 s (2 atoms, 1,728 k-points, light settings) to 17 s (8 atoms, 432 k-points, light settings) on 4 vCPUs (Intel Xeon), summing to 2.6 min.", "Our DFT code, r²SCAN relaxation, 3 runs (spin-polarised): from 29 s (4 atoms, 640 k-points, 5 steps) to 57 s (2 atoms, 2,880 k-points, 7 steps) on 4 vCPUs (Intel Xeon), summing to 2.2 min.", "Our DFT code, r²SCAN relaxation, 5 runs (spin-polarised): from 13 s (4 atoms, 640 k-points, 5 steps) to 1.8 min (4 atoms, 640 k-points, 16 steps) on 16 vCPUs (Intel Xeon), summing to 4.3 min.", "Our DFT code, r²SCAN single point with band energies (4 atoms, 3,528 k-points, bands at 328 k-points, spin-polarised): 28 s on 16 vCPUs (Intel Xeon).", "Our DFT code, r²SCAN single point with density of states (4 atoms, 2,304 k-points, spin-polarised): 31 s on 4 vCPUs (Intel Xeon).", "Our DFT code, r²SCAN+SOC single point with density of states (4 atoms, 2,304 k-points): 44 s on 16 vCPUs (Intel Xeon).", "Together these used 1.8 vCPU-hours."]}}